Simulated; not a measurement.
{"formula": "TaFe4Ni", "space_group": "F-43m", "property": "optical response and colour of a metal", "method": {"name": "r²SCAN", "program": "dft", "known_error": "In our tests on 21 metals, its reflectance near 633 nm missed the measured one by 4 percentage points in the median, but by 19 to 28 in copper, TiN and AuAl₂, and in an earlier test by 38 in VN."}, "notes": ["The spectrum is that of independent particles, without local fields or spin–orbit coupling. The free electrons' damping isn't calculated, but taken as 0.1 eV. The transitions between bands are smeared by 0.1 eV, and their lifetimes, which would smooth peaks and dips, are left out.", "A reflectance is a flat surface's at normal incidence, and the colour is that of its mirror reflection in daylight. They and ε are means over polarisations. The film is free-standing and has that mean ε, and the sunlight is AM1.5G. The sphere is far smaller than the wavelength, and a value for a range is a mean over photon energy. The dip is the lowest clear local minimum from 390 to 750 nm, and its place is only rough.", "These are the figures of the magnetic order that is given, and can change much with that order. The plasma energy and colour can be far off if the moments are false.", "The lowest plasmon is taken as the first energy at which ε₁ rises through zero with an ε₂ under 2, or under 5 if that zero is sharp. The strongest peak of energy loss can lie far higher. Over 8 eV ε₁ often grazes zero, so the plasmon can be many eV wide, and another zero could have counted. Its energy hasn't been tested against measurement.", "The remaining notes are on the crystal's structure and ground state.", "r²SCAN puts the magnetic metals Cr, Fe and Co too low in energy beside many of their compounds, so one that has been made can seem unstable, most of all where that element is among its competing phases.", "r²SCAN can give a metal moments that are too large, or that the real one lacks, and can choose the wrong order."], "structure": {"cell": {"a": 6.695}, "sites": [["Ta", "4a", 0, 0, 0], ["Fe", "16e", 0.6255, 0.6255, 0.6255], ["Ni", "4c", 0.25, 0.25, 0.25]], "relaxed_in": "r²SCAN", "starting_structure": "a calculated one from the Alexandria database"}, "values": {"unscreened_plasma_energy_of_free_electrons_eV": 3.05, "lowest_plasmon_eV": 16.72, "interband_onset_eV": null, "reflectance_percent": {"450 nm": 55, "550 nm": 62, "633 nm": 60, "650 nm": 61}, "permittivity_at_633_nm": {"ε1": -1.5, "ε2": 29}, "dip_in_reflectance": {"wavelength_nm": 390, "reflectance_percent": 45}, "interband_ε2": {"0.5 eV": 105, "0.75 eV": 90, "1 eV": 46, "1.25 eV": 36, "1.5 eV": 38, "2 eV": 29, "3 eV": 14, "5 eV": 11}, "plasmonic_quality_−ε1/ε2_at_633_nm": 0.05, "colour_CIELAB": {"L*": 82, "a*": -1, "b*": 6, "C*": 6}, "sunlight_absorbed_by_an_opaque_piece_percent": 38, "daylight_through_a_10_nm_film_percent": 18, "absorption_of_a_small_sphere_in_water_um2_per_um3": {"400 to 700 nm": 14, "700 to 1350 nm": 3.7}, "mean_interband_ε2_from_800_to_2500_nm": 60}, "ground_state": {"method": "r²SCAN", "program": "dft", "energy_above_hull_meV_per_atom": 130, "magnetic_order": "ferrimagnetic"}, "notes_on_the_results": {"notes": ["The mean ε₁ first rises through zero at 0.25 eV, but with an ε₂ of 93 that is too damped to count as a plasmon. The lowest zero that is sharp, or has little loss, is the plasmon at 16.72 eV.", "Up to 8 eV, the mean ε₂ of the transitions between bands has local peaks of 104 at 0.6 eV and 19 at 3.6 eV. It is already over 1 at 0.3 eV, the lowest energy that is looked at, so no onset is given. A clear window, in which it stays under 1 just above the plasmon, is looked for only where the plasmon lies under 5 eV.", "Between 0.5 and 5 eV, a small sphere of it in water absorbs with its most prominent peak at 3.04 eV, where its cross-section for each volume is 23 μm² per μm³ and ε is −0.17 + 13i. By 5 eV that cross-section has risen further, to 48. The sphere's plasmon needs ε₁ near −3.5 and a small ε₂."]}, "run_times": {"this_property": ["r²SCAN single point with independent-particle optics (6 atoms, 11×11×11 k-mesh, 108 bands, k·p interpolation between the k-points, spin-polarised): 1.8 min on 4 vCPUs (AMD EPYC)."]}}